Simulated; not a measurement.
{"formula": "Hf2TiAuN", "space_group": "P4/mmm", "property": "magnetic moments under pressure", "method": {"name": "r²SCAN, from cells of slightly less and more volume with the shape and atoms relaxed, at 0 K", "program": "dft", "known_error": "In our tests of r²SCAN on three strongly magnetic metals, the net moment's fall with pressure was within 12% of the measured one in two of them, but three times too small in YFe₂, and in 29 crystals whose d ln m/d ln V was 1 or more, another meta-GGA found no magnetic order in half, and typically differed by a factor of two in the rest."}, "notes": ["The values leave out spin–orbit coupling.", "The remaining notes are on the crystal's structure and ground state.", "r²SCAN can give a metal moments that are too large, or that the real one lacks, and can choose the wrong order."], "values": {"log_moment_slope_with_log_volume": 1.58, "hydrostatic_bulk_modulus_GPa": 186}, "structure": {"cell": {"a": 4.413, "c": 4.091}, "sites": [["Hf", "2e", 0, 0.5, 0.5], ["Ti", "1a", 0, 0, 0], ["Au", "1c", 0.5, 0.5, 0], ["N", "1b", 0, 0, 0.5]], "relaxed_in": "r²SCAN", "starting_structure": "a calculated one from the Alexandria database"}, "ground_state": {"method": "r²SCAN", "program": "dft", "energy_above_hull_meV_per_atom": 42, "magnetic_order": "antiferromagnetic"}, "notes_on_the_results": {"notes": ["With 2% less and more volume (steps of 0.02 in ln V), and the shape and atoms relaxed, in the same magnetic order, the pressure changes by +3.88 and −3.55 GPa, which is a bulk modulus of 186 GPa. Each 1% of volume changes a by 0.34% and c by 0.32%.", "The integral of the spin density's size, which is 0.22 μB per atom, changes by −3.01% when squeezed and by +3.29% when stretched, so d ln m/d ln V is 1.58."]}, "run_times": {"this_property": ["r²SCAN relaxation in a fixed cell, 6 runs (10 atoms, 512 k-points, spin-polarised, 1 step): 17 to 23 s each on 16 vCPUs (AMD EPYC), summing to 2.0 min."]}}